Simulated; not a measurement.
{"formula": "Fe4O5", "space_group": "Cmc2_1", "property": "relaxed structure and ground state", "method": {"name": "revPBE+D3", "program": "dft", "in_general": "The crystal is relaxed with density functional theory in a plane-wave PAW code, using revPBE+D3, with spin. That is revPBE, a GGA functional, with the D3(BJ) correction for dispersion forces. DFT starts from a learned potential's guess (PET-MAD or PET-OMat) where that lies near the starting structure, and from the starting structure too where the guess goes far. A few collinear magnetic orders are tried wherever a moment survives, and the relaxation keeps the starting symmetry unless such an order lowers it. All this is at 0 K, for perfectly ordered crystals, without zero-point energy, spin–orbit coupling or a Hubbard U.", "caveats": ["The ground state's runs didn't search the filling of the open d or f shell, so a state of lower energy, perhaps with a gap, may have been missed."]}, "caution": "Some of these results are doubtful; see the notes after them.", "values": {"volume_Å3_per_atom": 10.02, "density_g_per_cm3": 5.59, "formation_energy_eV_per_atom": -1.068, "band_gap_eV": 0.0, "magnetic_order": "antiferromagnetic", "net_spin_moment_μB_per_formula_unit": 0.0, "largest_atomic_spin_moment_μB": 3.44}, "structure": {"cell": {"a": 2.86, "b": 9.957, "c": 12.662}, "sites": [["Fe", "4a", 0, 0.0029, 0], ["Fe", "4a", 0, 0.2337, 0.3667], ["Fe", "4a", 0, 0.2491, 0.6297], ["Fe", "4a", 0, 0.4906, 0.2467], ["O", "4a", 0, 0.1263, 0.1947], ["O", "4a", 0, 0.1545, 0.7849], ["O", "4a", 0, 0.3381, 0.4957], ["O", "4a", 0, 0.3989, 0.101], ["O", "4a", 0, 0.4173, 0.8823]], "relaxed_in": "revPBE+D3", "starting_structure": "a measured one from the Crystallography Open Database", "before_relaxation": {"space_group": "Cmcm", "cell": {"a": 2.896, "b": 9.822, "c": 12.581}, "sites": [["Fe", "4a", 0, 0, 0], ["Fe", "4c", 0, 0.4925, 0.25], ["Fe", "8f", 0, 0.2657, 0.616], ["O", "4c", 0, 0.8236, 0.25], ["O", "8f", 0, 0.0894, 0.1423], ["O", "8f", 0, 0.354, 0.0374]]}}, "measured": ["Measured at an unlisted temperature, in space group Cmcm: a = 2.896 Å, b = 9.822 Å and c = 12.581 Å (Guignard and Crichton, Mineralogical Magazine 78, 361, 2014; COD 9017651). The relaxed volume is 0.8% larger. The relaxed crystal is less symmetric than the measured one: its cell's shape differs by strains of up to 1.5%, and its atoms are displaced by up to 0.25 Å."], "notes_on_the_results": {"notes": ["Relaxed Fe₄O₅: space group Cmc2_1, 18 atoms in the primitive cell, 10.02 Å³ per atom, 5.59 g/cm³", "The crystal began in space group Cmcm with 18 atoms in the primitive cell, and lost some of that symmetry.", "Neighbours: Fe1 has 7 O (6 at 2.13 to 2.23 and 1 at 2.75 Å) and 3 Fe (2 at 2.86 and 1 at 2.90 Å) [1 more O at 3.11 Å]. Fe2 has 6 O (5 at 1.94 to 2.09 and 1 at 2.43 Å) and 4 Fe (2 at 2.86, 1 at 2.90 and 1 at 2.97 Å) [FeO₆ octahedron, uneven bonds, angles 77 to 108°]. Fe3 and Fe4 have 6 O at 1.91 to 2.18 Å [FeO₆ octahedron, uneven bonds, angles 81 to 100°]. O1 has 6 Fe (4 at 2.06 to 2.07, 1 at 2.43 and 1 at 2.75 Å). O2, O4 and O5 have 5 Fe at 1.95 to 2.23 Å. O3 has 4 Fe (1 at 1.91, 1 at 1.94 and 2 at 2.13 Å).", "Formation energy: −1.068 eV per atom, from ferromagnetic bcc Fe (space group Im-3m) and O₂ molecules.", "D3's coefficients for Fe aren't steady in this crystal. As its lengths go from 85% to 102%, their change moves D3's energy by 115 meV per atom, by the program s-dftd3. In our tests of HSE06+D3, crystals in which it moved by over 8 meV per atom typically came out 2% larger in volume than in r²SCAN+rVV10, and others 3% smaller. So this cell and its energy may be false.", "Magnetism: antiferromagnetic, with no net moment. Spins are parallel out to 2.90 Å, and opposed in all of the Fe2–Fe4 pairs at 2.97 Å and in all of the Fe3–Fe4 pairs at 2.99 Å. The pairs that O bridges at over 140° are Fe–O–Fe at 4.07 Å (141°), all parallel; and Fe–O–Fe at 4.13 Å (153 to 175°), all opposed. The moments within atomic spheres, whose radii are about 0.4 of each atom's shortest bond and so grow with it, are Fe4 ±3.38, Fe1 ±3.44, Fe3 ±3.37, Fe2 ±3.33, O3 ±0.09, O5 ±0.14, O2 ±0.04 μB.", "This is the lowest state found from 53 collinear starts. On the structure relaxed from parallel spins, rougher runs with fewer k-points give the states these energies in meV per Fe, by the share of Fe–Fe pairs that are opposed: 2/3 at 2.92 Å, none at 2.95 Å, all at 4.14 Å, half at 5.19 Å, all at 5.24 Å, half at 5.29 Å and half at 6.38 Å, −153; this order (1/6 at 2.92 Å, all at 2.95 Å, 3/4 at 4.14 Å, all at 5.19 Å, half at 5.24 Å, none at 5.29 Å and all at 6.38 Å), −152; 1/6 at 2.92 Å, all at 2.95 Å, 3/4 at 4.14 Å, all at 5.19 Å, half at 5.24 Å, none at 5.29 Å and half at 6.38 Å, −151; 1/4 at 2.92 Å, 3/4 at 2.95 Å, 3/4 at 4.14 Å, 3/4 at 5.19 Å, 3/4 at 5.24 Å, half at 5.29 Å and half at 6.38 Å, −139; parallel, 0. With each relaxed and with the full k-points, this state lies 192 meV per Fe below parallel spins. The order that is lowest in the list ends 3.8 meV per Fe above this one. The list leaves out further states, from −137 up.", "By our own fit to the orders' energies, the couplings compete. So a non-collinear order, which this search leaves out, may be lower on the undistorted crystal, although this order's distortion can make up for that.", "Band gap (revPBE+D3): none, so it is a metal. The density of states at the Fermi level, averaged over about 0.1 eV, is 0.38 per eV per atom."], "on_the_method": {"caveats": ["By our own fit to the orders' energies, the couplings compete. So a non-collinear order, which this search leaves out, may be lower on the undistorted crystal, although this order's distortion can make up for that.", "D3's coefficients for Fe aren't steady in this crystal. As its lengths go from 85% to 102%, their change moves D3's energy by 115 meV per atom, by the program s-dftd3. In our tests of HSE06+D3, crystals in which it moved by over 8 meV per atom typically came out 2% larger in volume than in r²SCAN+rVV10, and others 3% smaller. So this cell and its energy may be false.", "D3's coefficients change steeply with this crystal's size, which may have given it a false cell, energy, modulus or magnetic order."]}}, "run_times": {"this_calculation": ["revPBE+D3 single point, 48 runs (18 atoms): from 11 s (120 k-points, light settings) to 70 s (120 k-points, spin-polarised, light settings) on 4 vCPUs, summing to 32 min.", "revPBE+D3 single point, 12 runs (spin-polarised): from 7 s (36 atoms, 60 k-points, light settings) to 55 s (18 atoms, 480 k-points) on 16 vCPUs, summing to 4.2 min.", "revPBE+D3 relaxation, 7 runs (spin-polarised): from 19 s (18 atoms, 216 k-points, 8 steps) to 67 s (18 atoms, 216 k-points, 6 steps) on 16 vCPUs, summing to 5.0 min.", "revPBE+D3 single point with band energies (18 atoms, 480 k-points, bands at 341 k-points, spin-polarised): 59 s on 16 vCPUs (AMD EPYC).", "s-dftd3, D3 dispersion energies at several volumes (18 atoms): 1 s on 4 vCPUs (AMD EPYC).", "Together these used 4.9 vCPU-hours."]}}